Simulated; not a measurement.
{"material": "amorphous Sb₃₈Ge₂₀Te₂₃Se₁₉", "nominal_atomic_percent": {"Ge": 20.0, "Sb": 38.0, "Se": 19.0, "Te": 23.0}, "how_its_cells_were_made": "A learned potential (a NEP) cooled 6 melts of about 100 atoms (starting temperature 1200 K) at 0.7 to 2.1 K/ps, under 0.3 GPa, and another, PET-MAD, annealed them. VASP, in r²SCAN+rVV10 without spin, then relaxed each glass's atoms and volume at 0 K. The melts were cooled under a load, which was chosen to bring six trial glasses near their measured densities. So fast a quench leaves more disorder than a real glass has, and the composition may really crystallise or unmix.", "cell": "Number 3 of 6. One cell's values scatter about the glass's.", "atoms_in_the_cell": {"Ge": 20, "Sb": 38, "Se": 19, "Te": 23}, "structure": {"method": "A learned potential's quench, last relaxed in r²SCAN+rVV10 by our DFT code.", "cubic_cell_side_angstrom": 14.608, "positions_angstrom": {"Ge": [[0.68, 2.78, 3.38], [12.0, 6.66, 11.37], [3.65, 4.72, 1.22], [1.09, 13.0, 5.33], [4.82, 1.6, 4.68], [7.72, 11.55, 12.12], [7.76, 7.34, 4.46], [5.89, 3.89, 4.16], [0.76, 9.54, 7.41], [4.08, 10.68, 7.84], [0.39, 8.62, 9.71], [10.99, 13.45, 9.22], [2.63, 7.32, 12.47], [2.39, 2.38, 5.19], [6.75, 13.26, 10.44], [11.86, 3.22, 14.34], [9.64, 4.32, 9.22], [5.81, 2.6, 10.68], [6.32, 1.11, 0.83], [0.11, 5.54, 5.64]], "Sb": [[13.86, 0.91, 2.03], [2.71, 0.7, 14.02], [4.3, 3.63, 12.72], [10.62, 12.48, 5.65], [3.85, 10.46, 0.58], [7.77, 3.18, 0.0], [6.6, 9.52, 0.64], [7.09, 10.8, 5.74], [0.89, 4.91, 1.77], [8.16, 7.84, 11.02], [1.12, 13.56, 1.09], [10.0, 1.27, 14.24], [10.24, 9.86, 1.75], [11.11, 6.49, 4.73], [13.17, 0.9, 6.48], [7.47, 0.58, 3.18], [8.87, 6.31, 13.38], [5.3, 13.75, 13.92], [6.86, 5.47, 6.16], [13.49, 1.35, 11.21], [4.0, 1.39, 9.03], [9.43, 0.94, 8.63], [12.89, 6.76, 0.25], [6.65, 6.64, 0.59], [12.9, 7.12, 6.91], [4.07, 7.24, 8.9], [14.25, 10.76, 1.9], [7.57, 13.45, 7.9], [12.59, 8.38, 2.65], [14.39, 12.24, 10.41], [2.81, 9.27, 10.64], [3.05, 13.19, 3.31], [9.9, 10.16, 11.42], [0.86, 5.31, 12.3], [8.21, 3.37, 2.86], [10.67, 8.45, 13.88], [14.25, 6.05, 9.81], [0.04, 9.53, 13.93]], "Se": [[2.21, 8.06, 0.12], [0.96, 6.68, 3.73], [12.87, 13.14, 7.81], [4.89, 12.17, 6.01], [9.6, 8.44, 5.56], [11.42, 4.92, 1.32], [13.57, 9.41, 5.87], [8.73, 6.76, 2.37], [5.23, 12.59, 1.69], [1.06, 0.16, 10.76], [6.06, 9.83, 12.59], [2.46, 3.81, 10.91], [13.09, 9.79, 10.47], [1.39, 11.88, 7.53], [8.55, 12.12, 4.01], [10.21, 6.82, 9.53], [4.28, 5.51, 3.46], [1.44, 0.51, 6.57], [14.16, 2.44, 14.45]], "Te": [[13.15, 3.64, 4.73], [8.37, 12.79, 14.27], [9.64, 11.26, 8.62], [10.16, 0.73, 5.84], [6.25, 9.0, 8.43], [2.63, 10.36, 3.17], [7.55, 0.88, 11.61], [3.87, 1.97, 1.71], [7.0, 4.7, 9.7], [5.06, 6.37, 12.35], [11.95, 13.36, 11.68], [4.15, 13.46, 10.23], [2.98, 8.42, 6.48], [11.98, 11.69, 0.37], [6.09, 1.48, 7.16], [13.22, 12.91, 4.19], [9.46, 4.4, 6.38], [12.73, 2.54, 8.72], [1.33, 11.73, 12.76], [5.87, 9.01, 3.92], [11.43, 3.97, 11.85], [2.0, 4.27, 6.96], [10.16, 0.2, 2.21]]}}, "density": {"method": "The volume that VASP's r²SCAN+rVV10 gave after the learned potential's quench.", "known_error": "It was about 4% under the measured density in 32 chalcogenide glasses and films.", "g_per_cm3": 5.6}, "thermal_conductivity": {"method": "Calculated by the harmonic theory of Allen and Feldman, in r²SCAN+rVV10 without spin, by our plane-wave PAW DFT code. That relaxed the cell's atoms again at its volume, to 0.003 eV/Å, and found its force constants by perturbation theory, at 300 eV and Γ. They were interpolated to 4×4×4 wavevectors, with the long-ranged forces of the Born charges. A mode's diffusivity sums its couplings to the others by the heat flux, and we gave that sum's delta function a Gaussian's standard deviation of 0.31 meV, which is four spacings of the lower half of the modes. The modes have Bose–Einstein statistics, and the structure is frozen at every temperature. Anharmonicity, the long free paths of sound waves, any electrons' heat and a film's interfaces are left out.", "known_error": "It usually reads low, and it failed its check on changes. For about 35 chalcogenide glasses and films at room temperature, it gave a median of about 0.75 of the measured value, and 0.6 to 1.15 for eight in ten. Most bulk selenides read about 0.7, as did Ge₂Sb₂Te₅, the best-measured film, while one laboratory's films and two Te-rich glasses mostly read high. It followed the changes among bulk Ge–Ga–Se glasses, but among like tellurides it did worse than assuming none. Other temperatures are unchecked, and many such glasses soften or crystallise below 600 K.", "at_300_k_w_per_m_k": 0.155, "along_x_y_and_z_at_300_k_w_per_m_k": [0.166, 0.149, 0.15], "by_temperature_w_per_m_k": {"100 K": 0.144, "150 K": 0.15, "200 K": 0.153, "250 K": 0.154, "300 K": 0.155, "400 K": 0.156, "500 K": 0.156, "600 K": 0.156}}, "dielectric_response": {"method": "Perturbation theory in r²SCAN+rVV10 by our DFT code, on one shifted k-point, with the ions' part from the harmonic modes at Γ. One soft mode can dominate that part in a cell.", "known_error": "These weren't checked against measurements, and defect levels in a quenched cell's gap can inflate them. In 99 chalcogenide cells the electronic constant was a median 6% above that of a method in VASP, and the static one 9%. In this cell, the program warned that the k-points may be too few for this response.", "electronic_dielectric_constant": 19.7, "static_dielectric_constant": 36.8, "mean_born_charges_e": {"Ge": 1.66, "Sb": 1.68, "Se": -2.61, "Te": -2.06}}, "notes_on_the_results": {"remarks": ["1 of the 6 melts showed Bragg peaks at first, and ended amorphous only when cooled again, faster."]}, "run_times": ["r²SCAN+rVV10 relaxation, perturbation theory with a field and Allen–Feldman sums in our DFT code (100 atoms): 1,238 s on 16 vCPUs (AMD EPYC)."]}